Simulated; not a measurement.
{"stack": "Si₃N₄ on the polar faces of GaN", "model": "The clean cell has 292 atoms and is 11.5 × 11.5 Å in the plane. It repeats 12 Å of GaN and 11 Å of amorphous Si₃N₄, with no vacuum. In the plane the GaN has r²SCAN's lattice constant (a = 3.184 Å). The film is one small network of about 3.0 g/cm³, which stands in for the glass. 10% of its atoms are H, which its band edges and permittivity leave out. Interface 1 has 13 Ga–N bonds to the film. Interface 2 has seven N–Si bonds to the film, with three threefold N atoms left unbonded to it. Both faces' bonding was chosen by counting electrons, to fill every bond and to offset the crystal's polarisation. In r²SCAN the highest filled level, which lies mostly on N in the film, is 0.4 eV over the channel's valence edge. The cell has one twofold N atom, five fourfold N atoms and one fivefold Si atom. The cell is one of 48 networks that were annealed by switching bonds under a model of springs, with 21 H atoms on chosen sorts of site. The learned potential PET-MAD relaxed the lowest, and r²SCAN chose among eight for a low energy, a clean gap, a small field in the channel and a usual density. The cell was aged until 47 anneals and pushes with PET-MAD proposed nothing that r²SCAN put 0.01 eV lower. r²SCAN then relaxed its atoms and its period. A real interface has many local structures, and this is only one.", "method": "Plane-wave PAW DFT, with waves that fade out about a cutoff of 510 eV and end at 561, the one k-point (¼, ¼, ¼) and 0.01 eV of Gaussian smearing. The meta-GGA r²SCAN and the screened hybrid HSE06 each relaxed all the atoms, at a fixed lattice. A layer's band edges are calculated apart, in the same functional on a k-mesh, and lined up by the potential at its inner atoms. They are the bulk material's, and lack a thin layer's confinement, though a monolayer's are those of the lone sheet. A crystal's have r²SCAN's shift from spin–orbit coupling, which nothing else has, and a glass's lie in the tails of its bands. The edges of GaN are its own crystal's, unstrained, over the whole zone and with r²SCAN's shift from spin–orbit coupling. The edges of amorphous Si₃N₄ are the mean highest filled and lowest empty levels of 6 bulk cells of about 110 atoms, less any on an atom that lacks a bond. They lie in its bands' tails, lack spin–orbit coupling, and in HSE06 scatter by 0.19 and 0.12 eV. Learned potentials quenched those cells, which were picked from more for a low energy and a wide gap, and DFT relaxed them.", "known_errors": "Against 36 measured valence offsets at insulators, HSE06 was 0.73 eV off on average (36% of their size), mostly too low. That missed our marks, but beat predicting no change between like cases. Against 21 measured barriers for electrons, counted from either edge of the channel, HSE06 was 0.62 eV off on average (19% of their size). That missed our marks, but beat predicting no change between like cases. Laboratories differ by over 1 eV on several of these pairs, and many samples have an interlayer that these stacks lack. This stack's HSE06 barrier for holes from amorphous Si₃N₄ into GaN, at its (0001) face, is 0.10 eV (23%) over the median of 4 laboratories' measurements, which span 1.6 eV. This stack's HSE06 barrier for holes from GaN into amorphous Si₃N₄, at its (000-1) face, is 0.51 eV (11% of the latter layer's calculated gap) under the median of 2 laboratories' measurements. At the nitride's K centre (a dangling bond on Si with three N behind it), HSE06 had the neutral's spin on that Si, as measured, at 6 of 6 sites, and the measured negative U at 2 of 6 sites (with no value at 1). The mean of its two levels was 1.22 eV too low (27% of the gap). This is no independent check. So small an interface with a glass has a dipole of its own: over the unstrained models of SiO₂ on Si(001), HSE06's barrier for holes runs from 3.4 to 4.1 eV, a range of 18%. G₀W₀'s edges aren't shown to be better than the hybrids'. It has no vertex terms or vibrations, its gap of Si is 1.41 eV, or 26% over the 1.12 measured at room temperature, and a start from r²SCAN made seven crystals' gaps 6 to 15% narrower.", "band_offsets": [{"at": "interface 1, the Ga face, (0001), of GaN under Si₃N₄", "from": "GaN", "into": "amorphous Si₃N₄", "barrier for holes, eV": {"HSE06": -0.53, "HISS": -0.43, "TASK": -0.61, "r²SCAN": -0.59}, "barrier for electrons, eV": {"HSE06": 1.76, "HISS": 1.65, "TASK": 2.01, "r²SCAN": 1.78}}, {"at": "interface 2, the N face, (000-1), of GaN under Si₃N₄", "from": "GaN", "into": "amorphous Si₃N₄", "barrier for holes, eV": {"HSE06": -0.28, "HISS": -0.22, "TASK": -0.37, "r²SCAN": -0.37}, "barrier for electrons, eV": {"HSE06": 1.52, "HISS": 1.44, "TASK": 1.77, "r²SCAN": 1.56}}], "layers": [{"material": "GaN", "heights_angstrom": [0.0, 12.5], "bulk_gap_eV": {"HSE06": 3.21, "HISS": 4.06, "TASK": 3.11, "r²SCAN": 2.36}, "the edges' shifts by G₀W₀ from HSE06, in the bulk crystal, eV": {"valence": -0.8, "conduction": -0.1}, "HSE06's slope of an electron's energy along z, eV/nm, by a fit that is drawn towards zero where the sites scatter": 0.07}, {"material": "amorphous Si₃N₄", "heights_angstrom": [12.5, 23.9], "bulk_gap_eV": {"HSE06": 4.44, "HISS": 5.27, "TASK": 4.51, "r²SCAN": 3.55}, "HSE06's slope of an electron's energy along z, eV/nm, by a fit that is drawn towards zero where the sites scatter": -0.29}], "this_cell's_own_gap_at_its_k_point_eV": {"HSE06": 3.7, "HISS": 4.5, "TASK": 3.54, "r²SCAN": 2.81}, "structure_in_HSE06": {"lattice_angstrom": [[11.479, 0.0, 0.0], [-0.441, 11.47, 0.0], [-0.293, -0.225, 23.929]], "symbols": ["N", "N", "N", "N", "N", "N", "N", "N", "N", "N", "N", "N", "N", "N", "N", "Ga", "Ga", "Ga", "Ga", "Ga", "Ga", "Ga", "Ga", "Ga", "Ga", "Ga", "Ga", "Ga", "Ga", "Ga", "N", "N", "N", "N", "N", "N", "N", "N", "N", "N", "N", "N", "N", "N", "N", "Ga", "Ga", "Ga", "Ga", "Ga", "Ga", "Ga", "Ga", "Ga", "Ga", "Ga", "Ga", "Ga", "Ga", "Ga", "N", "N", "N", "N", "N", "N", "N", "N", "N", "N", "N", "N", "N", "N", "N", "Ga", "Ga", "Ga", "Ga", "Ga", "Ga", "Ga", "Ga", "Ga", "Ga", "Ga", "Ga", "Ga", "Ga", "Ga", "N", "N", "N", "N", "N", "N", "N", "N", "N", "N", "N", "N", "N", "N", "N", "Ga", "Ga", "Ga", "Ga", "Ga", "Ga", "Ga", "Ga", "Ga", "Ga", "Ga", "Ga", "Ga", "Ga", "Ga", "N", "N", "N", "N", "N", "N", "N", "N", "N", "N", "N", "N", "N", "N", "N", "Ga", "Ga", "Ga", "Ga", "Ga", "Ga", "Ga", "Ga", "Ga", "Ga", "Ga", "Ga", "Ga", "Ga", "Ga", "N", "H", "N", "H", "N", "H", "N", "H", "H", "H", "H", "H", "H", "H", "Si", "H", "Si", "H", "N", "H", "N", "H", "N", "H", "N", "H", "N", "H", "N", "H", "N", "H", "N", "H", "N", "H", "Si", "Si", "Si", "Si", "Si", "Si", "Si", "Si", "Si", "Si", "Si", "Si", "Si", "Si", "Si", "Si", "Si", "Si", "Si", "Si", "Si", "Si", "Si", "Si", "Si", "Si", "Si", "Si", "Si", "Si", "Si", "Si", "Si", "Si", "Si", "Si", "Si", "Si", "Si", "Si", "Si", "Si", "Si", "Si", "Si", "Si", "Si", "Si", "N", "N", "N", "N", "N", "N", "N", "N", "N", "N", "N", "N", "N", "N", "N", "N", "N", "N", "N", "N", "N", "N", "N", "N", "N", "N", "N", "N", "N", "N", "N", "N", "N", "N", "N", "N", "N", "N", "N", "N", "N", "N", "N", "N", "N", "N", "N", "N", "N", "N", "N", "N", "N", "N", "N", "N", "N", "N"], "positions_angstrom": [[1.69, 0.43, 0.86], [0.76, 3.57, 0.83], [0.03, 6.63, 0.54], [3.84, 2.71, 0.84], [3.06, 5.78, 0.88], [2.17, 8.86, 0.84], [7.0, 1.97, 0.82], [6.13, 4.98, 0.76], [10.16, 1.23, 0.44], [9.18, 4.41, 0.68], [5.27, 8.08, 0.9], [4.3, 11.09, 0.78], [8.31, 7.36, 0.93], [7.42, 10.4, 1.01], [10.54, 9.64, 0.79], [0.4, 1.68, 1.36], [3.38, 0.9, 1.45], [2.58, 4.08, 1.47], [6.53, 0.27, 1.45], [5.69, 3.17, 1.41], [1.78, 7.03, 1.37], [0.84, 10.18, 1.4], [4.75, 6.26, 1.42], [3.92, 9.34, 1.49], [8.74, 2.5, 1.25], [7.85, 5.56, 1.46], [7.0, 8.61, 1.56], [10.95, 4.88, 1.41], [10.14, 7.84, 1.35], [9.23, 10.97, 1.32], [0.35, 1.74, 3.34], [3.48, 0.95, 3.4], [2.57, 4.0, 3.41], [6.53, 0.19, 3.4], [5.65, 3.26, 3.37], [1.69, 7.09, 3.35], [0.81, 10.12, 3.37], [4.82, 6.32, 3.39], [3.91, 9.36, 3.41], [8.8, 2.51, 3.27], [7.88, 5.55, 3.38], [7.0, 8.61, 3.47], [10.97, 4.83, 3.34], [10.11, 7.85, 3.31], [9.22, 10.94, 3.3], [1.68, 0.45, 3.99], [0.8, 3.51, 4.0], [-0.05, 6.6, 4.02], [3.9, 2.73, 4.03], [3.02, 5.81, 3.98], [2.12, 8.86, 4.02], [7.01, 2.0, 3.96], [6.1, 5.03, 4.02], [10.09, 1.24, 3.99], [9.21, 4.27, 3.98], [5.23, 8.08, 4.06], [4.34, 11.16, 4.06], [8.35, 7.33, 4.02], [7.46, 10.43, 4.01], [10.53, 9.65, 3.98], [1.69, 0.46, 5.96], [0.81, 3.51, 5.95], [-0.07, 6.58, 5.96], [3.9, 2.74, 5.98], [3.02, 5.8, 5.95], [2.13, 8.87, 5.97], [7.01, 1.99, 5.93], [6.12, 5.03, 5.96], [10.09, 1.22, 5.96], [9.22, 4.27, 5.93], [5.23, 8.09, 5.99], [4.34, 11.16, 6.0], [8.34, 7.34, 5.96], [7.45, 10.41, 5.96], [10.53, 9.65, 5.94], [0.38, 1.73, 6.62], [3.45, 0.96, 6.62], [2.58, 4.02, 6.6], [6.56, 0.21, 6.6], [5.67, 3.24, 6.59], [1.71, 7.08, 6.59], [0.81, 10.15, 6.62], [4.78, 6.3, 6.6], [3.89, 9.37, 6.61], [8.76, 2.49, 6.58], [7.88, 5.55, 6.57], [7.0, 8.62, 6.58], [10.98, 4.79, 6.59], [10.1, 7.88, 6.6], [9.22, 10.91, 6.61], [0.39, 1.73, 8.6], [3.45, 0.96, 8.58], [2.58, 4.02, 8.56], [6.55, 0.19, 8.56], [5.67, 3.24, 8.54], [1.72, 7.09, 8.54], [0.82, 10.15, 8.59], [4.79, 6.29, 8.55], [3.89, 9.35, 8.55], [8.76, 2.5, 8.54], [7.88, 5.56, 8.5], [7.0, 8.63, 8.52], [10.99, 4.79, 8.54], [10.11, 7.9, 8.55], [9.21, 10.91, 8.57], [1.71, 0.44, 9.28], [0.83, 3.51, 9.24], [-0.05, 6.6, 9.14], [3.9, 2.75, 9.21], [3.01, 5.8, 9.2], [2.13, 8.86, 9.22], [6.99, 1.98, 9.19], [6.13, 5.02, 9.16], [10.09, 1.23, 9.19], [9.21, 4.3, 9.13], [5.23, 8.08, 9.14], [4.32, 11.14, 9.18], [8.33, 7.35, 9.12], [7.44, 10.4, 9.19], [10.55, 9.68, 9.28], [1.72, 0.42, 11.26], [0.83, 3.53, 11.24], [-0.06, 6.63, 11.06], [3.9, 2.75, 11.17], [3.01, 5.8, 11.15], [2.15, 8.83, 11.18], [6.99, 1.96, 11.16], [6.14, 4.98, 11.11], [10.06, 1.24, 11.13], [9.2, 4.34, 11.05], [5.25, 8.04, 11.08], [4.28, 11.09, 11.11], [8.34, 7.37, 11.04], [7.43, 10.39, 11.16], [10.55, 9.74, 11.32], [0.35, 1.71, 11.84], [3.49, 0.96, 11.86], [2.61, 4.05, 11.92], [6.48, 0.16, 11.72], [5.67, 3.21, 11.77], [1.67, 7.05, 11.82], [0.93, 10.1, 12.01], [4.8, 6.25, 11.71], [3.93, 9.28, 11.75], [8.77, 2.56, 11.7], [7.87, 5.62, 11.72], [7.0, 8.58, 11.71], [10.96, 4.86, 11.65], [10.09, 7.89, 11.73], [9.13, 11.0, 11.86], [10.8, 5.19, 13.59], [-0.01, 4.53, 14.01], [4.06, 8.67, 13.74], [4.26, 9.6, 14.13], [9.03, 0.0, 13.94], [9.32, 10.97, 14.49], [5.58, 3.12, 13.87], [6.55, 3.38, 14.09], [0.21, 1.52, 13.39], [3.74, 1.11, 13.44], [7.25, 10.3, 0.02], [10.47, 9.62, -0.23], [5.31, 8.13, -0.12], [2.22, 8.86, -0.18], [7.93, 5.99, 18.8], [6.81, 6.05, 17.84], [5.79, 4.72, 22.94], [5.49, 6.11, 22.56], [9.21, 4.32, 15.74], [9.05, 5.11, 16.36], [-0.02, 9.89, 20.58], [-0.38, 10.7, 21.1], [8.2, 8.74, 22.32], [8.26, 7.52, -0.08], [0.7, 7.36, 21.55], [0.15, 8.22, 21.5], [5.69, 2.35, 17.72], [6.41, 2.05, 17.07], [9.65, 2.21, 19.12], [8.74, 2.14, 18.68], [2.59, 1.35, 17.93], [2.05, 0.61, 18.34], [8.37, 0.27, 22.15], [7.57, 0.82, 22.49], [0.56, 3.39, 15.16], [0.46, 2.65, 14.46], [1.13, 1.6, 21.05], [3.43, 2.4, 23.04], [7.11, 4.04, 20.44], [1.13, 4.65, 20.61], [4.53, 3.34, 16.98], [0.38, 3.35, 23.04], [2.18, 3.91, 15.27], [-0.09, 0.8, 16.28], [4.9, 3.36, 20.76], [4.06, 10.82, 22.95], [-0.36, 10.19, 17.3], [8.4, 7.41, 14.15], [10.62, 3.46, 16.17], [5.49, 7.6, 14.19], [5.61, 1.33, 14.59], [7.04, 8.58, 16.44], [3.03, 1.18, 16.28], [7.26, 10.09, 21.91], [2.51, 9.16, 17.6], [0.49, 5.75, 17.15], [10.11, 9.29, 19.64], [9.16, 4.57, 14.08], [-0.17, 6.23, 22.64], [10.06, 3.89, 19.05], [-0.22, 6.83, 14.26], [6.5, 8.12, 19.72], [4.38, 7.92, 16.9], [4.55, 4.64, 14.36], [6.96, 11.18, 14.62], [1.72, 10.06, 20.57], [5.27, 10.86, 16.92], [2.38, 8.33, 14.48], [8.97, 4.39, 22.84], [3.78, 0.72, 20.8], [9.81, 1.25, 22.5], [4.79, 9.74, 20.8], [5.9, 1.27, 19.15], [1.6, 7.26, 19.93], [9.8, 7.58, 16.9], [10.37, 0.68, 19.42], [4.28, 6.27, 19.82], [7.37, 10.36, 18.88], [0.9, 10.59, 15.26], [8.69, 7.37, 21.47], [8.84, 1.71, 14.71], [2.68, 2.72, 18.94], [10.57, 6.51, 19.38], [3.44, 5.39, 17.21], [6.4, 2.48, 20.36], [4.7, 4.83, 16.09], [6.64, 9.75, 20.31], [6.98, 8.27, 13.6], [4.06, 6.7, 18.1], [1.57, 9.81, 13.96], [4.66, 0.46, 15.9], [10.68, 10.64, 15.68], [8.09, 5.77, 13.63], [10.12, 3.03, 22.52], [0.6, 6.74, 18.59], [9.55, 6.02, 22.36], [7.08, 8.76, 18.15], [7.37, 4.3, 22.17], [4.08, 0.93, 22.47], [3.82, 2.28, 20.12], [10.99, 0.93, 21.14], [7.5, 6.86, 20.25], [9.99, 7.81, 13.63], [0.77, 4.83, 22.32], [10.3, 8.91, 17.94], [3.14, 9.88, 21.67], [8.36, 4.42, 19.34], [1.31, 3.03, 19.97], [4.52, 3.63, 22.41], [9.9, 7.77, 20.32], [2.95, 4.27, 13.8], [8.47, 7.85, 15.86], [5.53, 10.14, 22.4], [11.07, 4.21, 17.61], [2.11, 8.84, 19.33], [8.95, 2.95, 13.55], [4.25, 9.57, 17.52], [4.98, -0.07, 19.95], [2.8, 8.04, 16.17], [6.84, 0.12, 18.17], [4.9, 7.92, 20.27], [6.11, 0.01, 13.55], [5.43, 4.9, 20.18], [1.68, 2.3, 22.54], [-0.39, 6.78, 16.01], [1.4, 7.13, 13.74], [-0.14, 0.31, 18.0], [7.26, 1.37, 15.29], [10.93, 4.97, 20.08], [10.11, 1.83, 15.91], [3.37, 2.74, 15.85], [8.98, 10.67, 19.5], [3.5, 4.0, 18.2], [5.69, 7.64, 15.9], [1.29, 10.02, 16.89], [1.95, 5.25, 16.4], [9.4, 6.43, 18.09], [2.57, 5.86, 20.27], [6.59, 10.17, 15.93], [5.02, 6.09, 13.6], [1.53, 0.8, 15.51], [2.14, 0.32, 20.5]]}, "run_times": ["r²SCAN relaxation (292 atoms): 60 s on 16 vCPUs (AMD EPYC).", "r²SCAN single point with a search for lower states in the DFT code (292 atoms): 124 s on 16 vCPUs (AMD EPYC).", "HSE06 relaxation (292 atoms): 520 s on 16 vCPUs (AMD EPYC).", "HSE06 single point with a search for lower states in the DFT code (292 atoms): 599 s on 32 vCPUs (AMD EPYC).", "HISS single point with a search for lower states in the DFT code (292 atoms): 620 s on 32 vCPUs (AMD EPYC).", "TASK single point with a search for lower states in the DFT code (292 atoms): 135 s on 16 vCPUs (AMD EPYC)."]}